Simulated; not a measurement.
{"formula": "Ga3AlSb4", "space_group": "P-43m", "property": "dielectric response", "method": {"name": "r²SCAN perturbation theory for the field, and r²SCAN+rVV10 finite displacements for the vibrations, at 0 K", "program": "dft", "known_error": "In our tests against measurements, in r²SCAN, electronic permittivities of main-group and closed-shell compounds were typically 4% too high (65 crystals), and static ones under 20 were 4% off (85, mostly measured at room temperature)."}, "notes": ["In our tests on crystals that have gaps under 1.5 eV and no Pb or Bi, the electronic permittivity was up to 40% off.", "The indices and the reflectance, at normal incidence, hold well below the gap and above the vibrations, and the polarisability is by Clausius and Mossotti's relation.", "Tensors have x along a and y in the plane of a and b, and a Born tensor is that of the atom at its site's listed position, with a row for each direction of the field.", "The listed frequencies are harmonic, at Γ and transverse, with each degenerate set given once. Stability away from Γ wasn't calculated.", "The static permittivity is for a cell that keeps its shape, so it leaves out any part from a piezoelectric strain.", "The values leave out spin–orbit coupling.", "The remaining notes are on the crystal's structure and ground state.", "Without spin–orbit coupling, a narrow gap in r²SCAN+rVV10 of a compound of Sb, Te, Hg or Tl can be too wide as well as too narrow.", "With spin–orbit coupling a gap in r²SCAN+rVV10 is usually too narrow, so it needn't be nearer the real one than the gap without."], "caution": "Some of these results are doubtful; see the notes after them.", "values": {"static_permittivity": 14.8, "electronic_permittivity": 13.6, "ionic_permittivity": 1.18, "refractive_index": 3.69, "principal_refractive_indices": [3.693, 3.693, 3.693], "birefringence": 0.0, "reflectance_below_the_gap": 0.329, "electronic_polarisability_Å3_per_formula_unit": 44.2, "static_permittivity_tensor": [[14.8, 0, 0], [0, 14.8, 0], [0, 0, 14.8]], "electronic_permittivity_tensor": [[13.6, 0, 0], [0, 13.6, 0], [0, 0, 13.6]], "born_charges_e": [{"site": "Ga", "mean": 1.8, "tensor": [[1.81, 0, 0], [0, 1.8, 0], [0, 0, 1.8]]}, {"site": "Al", "mean": 1.57}, {"site": "Sb", "mean": -1.74}], "infrared_active_frequencies_cm-1": [63, 208, 220, 320], "permittivity_that_each_adds": [0.02, 0.01, 0.86, 0.28], "other_optical_frequencies_cm-1": [56, 159, 163, 207], "highest_polar_longitudinal_frequency_cm-1": 324}, "structure": {"cell": {"a": 6.119}, "sites": [["Ga", "3c", 0, 0.5, 0.5], ["Al", "1a", 0, 0, 0], ["Sb", "4e", 0.2507, 0.2507, 0.2507]], "relaxed_in": "r²SCAN+rVV10", "starting_structure": "an ordered model of a disordered alloy, made by putting other elements into a structure from the Materials Project or the Crystallography Open Database and relaxing it with the learned potential PET-OMat"}, "ground_state": {"method": "r²SCAN+rVV10", "program": "dft", "energy_above_hull_meV_per_atom": 2, "magnetic_order": "none"}, "notes_on_the_results": {"notes": ["The least direct gap is only 0.75 eV in r²SCAN, whose gaps are usually too narrow, so the electronic permittivity and the figures that follow from it may be too large. In our tests r²SCAN's ε∞ was 7% above measurement in GaAs, but 29% in Cu₂O, whose band edge has d states.", "Of the 1.18 that the ions add to the mean permittivity, 0.86 comes from the vibration at 220 cm⁻¹ (kinetic energy 69% Ga and 30% Sb) and 0.28 from that at 320 cm⁻¹ (86% Al and 12% Sb). The polar vibrations' mean frequency, weighted by what each adds and taken over inverse squares, is 236 cm⁻¹. That leaves out those under 220 cm⁻¹, which together add only 0.03.", "The lowest optical vibration's kinetic energy is 58% Sb and 42% Ga, and the highest one's 86% Al and 12% Sb."]}, "run_times": {"this_property": ["r²SCAN+rVV10 finite-difference Γ-point phonons with their ground state (8 atoms, 256 k-points): 52 s on 16 vCPUs (AMD EPYC).", "r²SCAN DFPT permittivity and Born charges with their ground state (8 atoms, 256 k-points, 256-point k-mesh for the density and further k-points of its own for the field's response): 25 s on 16 vCPUs (AMD EPYC).", "Together these used 21 vCPU-minutes."]}}